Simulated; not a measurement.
{"formula": "CaAgVO4", "space_group": "Pnma", "property": "Raman spectrum", "method": {"name": "harmonic modes at Γ, from force constants, Born charges and Raman tensors by perturbation theory in r²SCAN, with Placzek's formula for a powder's areas at 532 nm and 300 K, off resonance", "program": "The DFT code, with our own scripts for the modes, their symmetries and their areas", "known_error": "In our tests on 40 insulators, half of 110 measured Raman lines were met within 1.4%, and nine in ten within 7%; the line of largest area was the one that is measured strongest in 8 of 10 crystals (whose spectra we took from memory), and no efficiency was set against a measured one."}, "notes": ["Strongest means of largest area. Widths aren't calculated, and a narrow line may stand taller.", "Only a few kinds of bond are examined in naming a mode's motion, so it may also stretch others.", "The remaining notes are on the crystal's structure and ground state.", "r²SCAN puts Cu's and Ag's filled d levels too high, so such a compound's gap is typically 0.8 to 1.5 eV too narrow, and can close."], "caution": "Some of these results are doubtful; see the notes after them.", "structure": {"cell": {"a": 7.035, "b": 5.896, "c": 9.346}, "sites": [["Ag", "4c", 0.2166, 0.25, 0.062], ["Ca", "4c", 0.4988, 0.25, 0.7651], ["V", "4c", 0.2417, 0.25, 0.3967], ["O", "4c", 0.0316, 0.25, 0.4844], ["O", "4c", 0.4191, 0.25, 0.5207], ["O", "8d", 0.2434, 0.509, 0.79]], "relaxed_in": "r²SCAN", "starting_structure": "a calculated one from the Materials Cloud three-dimensional crystals database, as copied in the data set Massive Atomic Diversity"}, "values": {"lines_allowed_by_symmetry": 42, "strongest_line_cm-1": 861, "strongest_line_percent_of_area": 46, "strongest_line_efficiency_1e-9_per_cm_per_sr": 720, "total_efficiency_1e-9_per_cm_per_sr": 1600, "lines": [{"frequency_cm-1": 27, "symmetry": "Ag", "area_percent_of_strongest": null, "kinetic_energy_and_motion": "Ag 70%, O 20%"}, {"frequency_cm-1": 34, "symmetry": "B1g", "area_percent_of_strongest": null, "kinetic_energy_and_motion": "Ag 96%"}, {"frequency_cm-1": 38, "symmetry": "B3g", "area_percent_of_strongest": null, "kinetic_energy_and_motion": "Ag 100%"}, {"frequency_cm-1": 50, "symmetry": "B2g", "area_percent_of_strongest": null, "kinetic_energy_and_motion": "Ag 77%"}, {"frequency_cm-1": 72, "symmetry": "Ag", "area_percent_of_strongest": 16, "kinetic_energy_and_motion": "Ag 92%"}, {"frequency_cm-1": 73, "symmetry": "B2g", "area_percent_of_strongest": "<1", "kinetic_energy_and_motion": "Ag 88%"}, {"frequency_cm-1": 75, "symmetry": "B1g", "area_percent_of_strongest": "<1", "kinetic_energy_and_motion": "O 41%, Ca 33%, V 23%"}, {"frequency_cm-1": 90, "symmetry": "Ag", "area_percent_of_strongest": "<1", "kinetic_energy_and_motion": "Ca 41%, O 36%, V 19%"}, {"frequency_cm-1": 117, "symmetry": "B3g", "area_percent_of_strongest": "<1", "kinetic_energy_and_motion": "O 81%, Ca 16%; turns VO₄ groups"}, {"frequency_cm-1": 134, "symmetry": "B3g", "area_percent_of_strongest": "<1", "kinetic_energy_and_motion": "O 53%, Ca 47%"}, {"frequency_cm-1": 141, "symmetry": "B2g", "area_percent_of_strongest": "<1", "kinetic_energy_and_motion": "V 40%, O 34%, Ca 18%; shifts VO₄ groups"}, {"frequency_cm-1": 168, "symmetry": "Ag", "area_percent_of_strongest": 1, "kinetic_energy_and_motion": "Ca 70%"}, {"frequency_cm-1": 170, "symmetry": "B3g", "area_percent_of_strongest": 1, "kinetic_energy_and_motion": "O 53%, V 45%; shifts VO₄ groups"}, {"frequency_cm-1": 172, "symmetry": "Ag", "area_percent_of_strongest": 5, "kinetic_energy_and_motion": "O 43%, V 39%; shifts VO₄ groups"}, {"frequency_cm-1": 173, "symmetry": "B1g", "area_percent_of_strongest": "<1", "kinetic_energy_and_motion": "O 84%, V 16%; turns VO₄ groups"}, {"frequency_cm-1": 220, "symmetry": "B1g", "area_percent_of_strongest": "<1", "kinetic_energy_and_motion": "O 96%; turns VO₄ groups"}, {"frequency_cm-1": 221, "symmetry": "B2g", "area_percent_of_strongest": "<1", "kinetic_energy_and_motion": "V 51%, O 34%; shifts VO₄ groups"}, {"frequency_cm-1": 229, "symmetry": "B2g", "area_percent_of_strongest": "<1", "kinetic_energy_and_motion": "Ca 70%, O 22%"}, {"frequency_cm-1": 234, "symmetry": "B1g", "area_percent_of_strongest": "<1", "kinetic_energy_and_motion": "Ca 58%, O 37%"}, {"frequency_cm-1": 236, "symmetry": "B3g", "area_percent_of_strongest": "<1", "kinetic_energy_and_motion": "O 66%, Ca 32%; turns VO₄ groups"}, {"frequency_cm-1": 240, "symmetry": "Ag", "area_percent_of_strongest": 1, "kinetic_energy_and_motion": "O 30%, V 27%, Ag 22%; stretches Ag–O"}, {"frequency_cm-1": 283, "symmetry": "B2g", "area_percent_of_strongest": "<1", "kinetic_energy_and_motion": "Ca 84%"}, {"frequency_cm-1": 290, "symmetry": "Ag", "area_percent_of_strongest": "<1", "kinetic_energy_and_motion": "O 60%, Ca 36%; turns VO₄ groups"}, {"frequency_cm-1": 296, "symmetry": "B2g", "area_percent_of_strongest": "<1", "kinetic_energy_and_motion": "O 81%; turns VO₄ groups"}, {"frequency_cm-1": 326, "symmetry": "B1g", "area_percent_of_strongest": 7, "kinetic_energy_and_motion": "O 86%; bends VO₄ groups"}, {"frequency_cm-1": 341, "symmetry": "Ag", "area_percent_of_strongest": 16, "kinetic_energy_and_motion": "O 94%; bends VO₄ groups"}, {"frequency_cm-1": 345, "symmetry": "B3g", "area_percent_of_strongest": "<1", "kinetic_energy_and_motion": "O 87%; bends VO₄ groups"}, {"frequency_cm-1": 361, "symmetry": "B2g", "area_percent_of_strongest": "<1", "kinetic_energy_and_motion": "O 82%; bends VO₄ groups"}, {"frequency_cm-1": 364, "symmetry": "B1g", "area_percent_of_strongest": 11, "kinetic_energy_and_motion": "O 91%; bends VO₄ groups"}, {"frequency_cm-1": 375, "symmetry": "B3g", "area_percent_of_strongest": "<1", "kinetic_energy_and_motion": "O 93%; bends VO₄ groups"}, {"frequency_cm-1": 379, "symmetry": "Ag", "area_percent_of_strongest": 1, "kinetic_energy_and_motion": "O 81%; bends VO₄ groups"}, {"frequency_cm-1": 392, "symmetry": "B2g", "area_percent_of_strongest": 1, "kinetic_energy_and_motion": "O 93%; bends VO₄ groups"}, {"frequency_cm-1": 398, "symmetry": "B2g", "area_percent_of_strongest": "<1", "kinetic_energy_and_motion": "O 86%; bends VO₄ groups"}, {"frequency_cm-1": 398, "symmetry": "Ag", "area_percent_of_strongest": 32, "kinetic_energy_and_motion": "O 88%; bends VO₄ groups"}, {"frequency_cm-1": 738, "symmetry": "B3g", "area_percent_of_strongest": "<1", "kinetic_energy_and_motion": "O 66%, V 34%; stretches V–O antisymmetrically"}, {"frequency_cm-1": 742, "symmetry": "B1g", "area_percent_of_strongest": "<1", "kinetic_energy_and_motion": "O 64%, V 36%; stretches V–O antisymmetrically"}, {"frequency_cm-1": 778, "symmetry": "Ag", "area_percent_of_strongest": 6, "kinetic_energy_and_motion": "O 71%, V 29%; stretches V–O antisymmetrically"}, {"frequency_cm-1": 819, "symmetry": "B2g", "area_percent_of_strongest": "<1", "kinetic_energy_and_motion": "O 80%, V 19%; stretches V–O"}, {"frequency_cm-1": 835, "symmetry": "Ag", "area_percent_of_strongest": 11, "kinetic_energy_and_motion": "O 71%, V 29%; stretches V–O antisymmetrically"}, {"frequency_cm-1": 849, "symmetry": "B2g", "area_percent_of_strongest": 2, "kinetic_energy_and_motion": "O 78%, V 22%; stretches V–O"}, {"frequency_cm-1": 861, "symmetry": "Ag", "area_percent_of_strongest": 100, "kinetic_energy_and_motion": "O 90%; stretches V–O"}, {"frequency_cm-1": 866, "symmetry": "B2g", "area_percent_of_strongest": "<1", "kinetic_energy_and_motion": "O 76%, V 24%; stretches V–O"}], "optical_modes_by_where_symmetry_allows_them": {"Raman": "13Ag + 8B1g + 13B2g + 8B3g", "infrared": "12B1u + 7B2u + 12B3u", "neither Raman nor infrared": "8Au"}, "mean_electronic_permittivity": 4.09}, "ground_state": {"method": "r²SCAN", "program": "dft", "energy_above_hull_meV_per_atom": 0, "magnetic_order": "none"}, "notes_on_the_results": {"notes": ["Its lines under 50 cm⁻¹ aren't counted among the strongest, in the shares or in the efficiencies. They lie close to the laser's own line, and their areas go nearly as the inverse square of an unsure frequency. As calculated, and in percent of the strongest line above 50 cm⁻¹, those areas are 13 at 27, under 1 at 34, 56 at 38 and under 1 at 50 cm⁻¹.", "In the vibration at 861 cm⁻¹, with the largest move of an atom taken as 0.1 Å, the first-order changes of length include +0.03 to +0.12 Å for V–O (1.69 to 1.74 Å long, and changing most at 1.69), −0.08 to 0.00 Å for Ag–O (2.23 to 2.58 Å long, and changing most at 2.26) and −0.06 to −0.02 Å for Ca–O (2.35 to 2.37 Å long).", "For the three strongest lines above 50 cm⁻¹, the sites with at least 15% of the kinetic energy are: O1 (61%) in the Ag line at 861 cm⁻¹; O2 (51%) and O1 (28%) in the Ag line at 398 cm⁻¹; Ag (92%) in the Ag line at 72 cm⁻¹. An element's sites are numbered in the structure's order.", "With a least direct gap of only 2.71 eV in r²SCAN, the Raman strengths are rough, and in our test a gap of 1.2 eV gave ZnO the wrong strongest line. They grow fast as a gap narrows, so any error in the gap shows in them, and a laser of 2.33 eV that is near the real gap, or above it, gives other strengths, by resonance.", "A separate calculation of its harmonic spectrum, by frozen waves, found no imaginary mode at its own wavevectors."]}, "run_times": {"this_property": ["r²SCAN DFPT Γ-point phonons, permittivity and Born charges with their ground state (28 atoms, 54 k-points, further k-points of its own for the field's response): 2.1 min on 16 vCPUs (AMD EPYC).", "r²SCAN DFPT Raman tensors and χ⁽²⁾ with their ground state (28 atoms, 48 k-points, further k-points of its own for the field's response): 4.1 min on 16 vCPUs (Intel Xeon).", "Together these used 99 vCPU-minutes."]}}